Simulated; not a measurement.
{"formula": "CaSeO4", "space_group": "I4_1/a", "property": "point defect", "of": {"defect": "Co on Ca's site"}, "method": {"name": "r²SCAN supercell at one k-point, searched from several starting structures in PBEsol, relaxed in VASP, given its energies by single points in our DFT code, corrected for its size, and set against HSE06's band edges", "program": "VASP 6.6.1 for the supercells' structures, with our DFT code for their energies, our DFT code for the band edges and the permittivity, and pydefect 0.10.1 for the correction", "known_error": "Twenty-nine levels of Ti to Cu, nearly all in tetrahedral semiconductors, were 0.2 eV from measured ones on average, but both in gaps of over 3.5 eV were 0.8 too high; formation energies were 0.5 eV off for Schottky and Frenkel pairs, nearly all in halides, and a like calculation of neutral oxygen vacancies was 0.8 eV off. All those tests but the oxygen vacancies' had VASP's energies for the supercells, and not our DFT code's. The cells weren't relaxed again in our DFT code, which would usually change the energies only slightly. A capture's relaxation and emission peak are more sensitive to that."}, "notes": ["Charges from +3 to −3 were calculated, in a supercell of 60 atoms whose images lie 9.9 Å apart. There, at one mean-value k-point, away from Γ, VASP relaxed 43 defect structures with PBEsol, and then, with r²SCAN, the best at each charge that the defect held. A relaxation stops, often at its first step in the second functional, once it is predicted to gain under 4 meV more in the first or 8 meV in the second, and that gain is counted. One that runs out of steps may have up to 50 meV left. The size correction (after Kumagai and Oba) uses a static permittivity of 8.7 to 10.1 by axis.", "The remaining notes are on the crystal's structure and ground state.", "The gap in r²SCAN is typically 20 to 30% too narrow, by our tests."], "caution": "Some of these results are doubtful; see the notes after them.", "structure": {"origin_choice": 2, "cell": {"a": 5.055, "c": 11.631}, "sites": [["Ca", "4a", 0, 0.25, 0.125], ["Se", "4b", 0, 0.25, 0.625], ["O", "16f", 0.1319, 0.009, 0.7014]], "relaxed_in": "r²SCAN", "starting_structure": "a calculated one from the Materials Project"}, "values": {"host_band_gap_eV": 5.78, "stable_charges": [3, 1, 0, -2, -3], "further_charges_may_be_stable": true, "transition_levels": [{"charges": "+3/+1", "above_valence_band_eV": 0.23, "below_conduction_band_eV": 5.55}, {"charges": "+1/0", "above_valence_band_eV": 1.22, "below_conduction_band_eV": 4.56}, {"charges": "0/-2", "above_valence_band_eV": 4.24, "below_conduction_band_eV": 1.53}, {"charges": "-2/-3", "above_valence_band_eV": 5.5, "below_conduction_band_eV": 0.27}], "formation_energy_with_fermi_level_at_valence_band_top_eV": {"+3": 0.39, "+2": 1.21, "+1": 0.85, "0": 2.07, "-1": 6.37, "-2": 10.55, "-3": null}, "formation_energy_with_fermi_level_in_mid_gap_eV": 2.07, "growth_for_these_energies": {"chemical_potentials_from_elements_at_0_K_eV": {"Co": -2.27, "Ca": -7.0}, "in_equilibrium_with": ["solid CaSeO₃ from the Materials Project", "solid Co₂O₃ (structure by analogy)", "solid Ca₂(Se₂O₅)(SeO₃) from the Materials Project"]}, "unpaired_electrons": {"+3": 4, "+1": 4, "0": 3, "-2": 3, "-3": 4}}, "ground_state": {"method": "r²SCAN", "program": "our DFT code", "energy_above_hull_meV_per_atom": 0, "magnetic_order": "none"}, "notes_on_the_results": {"notes": ["Aligned by the mean electrostatic potential, HSE06's valence-band top lies 0.84 eV below r²SCAN's, and its conduction-band bottom 0.50 eV above r²SCAN's, whose gap is 4.44 eV with the supercell's settings. Unless it is said below, a deep level stays put while those edges move, so its depth changes by that edge's shift.", "The formation energies and levels are from single points in our DFT code with r²SCAN, at the same k-point, on the structures that VASP relaxed: the perfect cell's and the defect's at charges of +3, +2, +1, 0, −1, −2 and −3. The elements' energies are our DFT code's too, as the chemical potentials are. The structures, the spins, the orbitals that decide which states count and the relaxation that follows a capture are VASP's. So are r²SCAN's own gap and band edges above, and the energy by which the perfect crystal traps a carrier, which therefore compares only roughly with the energies here.", "The level (+3/+1) takes more than one electron at once (negative U), and there the charge +2 lies 0.59 eV higher. The level (0/−2) takes more than one electron at once, but there the charge −1 lies 0.06 eV higher, so near that a negative U isn't shown.", "At a charge of +1, with four unpaired electrons and 78% of the atoms' spin on one Co, it has 5 O at 1.94 to 2.14 Å, where Ca had 8 O at 2.44 to 2.50 Å (of which 3 O are now 2.91 to 3.10 Å away), and lies 0.7 Å off the site. At a charge of 0, with three unpaired electrons and 93% of the atoms' spin on one Co, it has 5 O at 2.02 to 2.27 Å, where Ca had 8 O at 2.44 to 2.50 Å (of which 3 O are now 2.75 to 2.99 Å away), and lies 0.5 Å off the site. At a charge of +3, with four unpaired electrons and 71% of the atoms' spin on one Co, it has 7 O at 1.98 to 2.69 Å, where Ca had 8 O at 2.44 to 2.50 Å (of which 1 O is now 2.98 Å away), and lies 0.6 Å off the site, and one O atom has moved 1.2 Å towards the defect's site, and two O have formed a bond of 1.38 Å. At a charge of −2, with three unpaired electrons and 87% of the atoms' spin on one Co, it has 4 O at 1.86 to 2.06 Å, where Ca had 8 O at 2.44 to 2.50 Å (of which 4 O are now 2.71 to 3.44 Å away), and lies 1.0 Å off the site, and one O atom has moved 1.1 Å off its site. At a charge of −3, with four unpaired electrons and 59% of the atoms' spin on one Co, it has 5 O at 1.70 to 2.25 Å, where Ca had 8 O at 2.44 to 2.50 Å (of which 3 O are now 3.05 to 3.18 Å away), and lies 0.7 Å off the site, and 3 O atoms have moved 0.8 to 1.0 Å towards the defect's site.", "By these energies the crystal can't form from O₂ at 1000 K and 1 bar (−1.10 eV for O), so the growth that needs the least of that gas is taken, whether or not it is the best.", "Where Co has a partly filled d or f shell, its levels are less sure, since r²SCAN misplaces such a shell. That near the valence-band top, and at so high a charge, (+3/+1) may not lie in the gap at all, given the error of the correction for the cell's size. That near the conduction-band bottom, and at so high a charge, (−2/−3) may not lie in the gap at all, given the error of the correction for the cell's size.", "With the Fermi level near enough to the conduction-band bottom its energy may be below zero, and if so it would form until it had pushed the Fermi level back.", "The size correction reaches 1.8 eV, so the energy at a charge of +3 and −3 is less sure. The level (+3/+1) lies inside r²SCAN's own valence band, and would leave the gap if it moved with that edge to HSE06's. The level (−2/−3) lies inside r²SCAN's own conduction band, and would leave the gap if it moved with that edge to HSE06's. By this method, the last hole at a charge of +3 is bound hardly more deeply, if at all, than one that traps itself in the perfect crystal, which gains 0.82 eV with its self-interaction avoided. So it may belong or pass to the host, and that charge may not be stable. By this method, the last electron at a charge of −3 is bound hardly more deeply, if at all, than one that traps itself in the perfect crystal, which gains 1.21 eV with its self-interaction avoided. So it may belong or pass to the host, and that charge may not be stable. Only the nearest neighbours are listed, so longer bonds may be left out. HSE06 often makes so wide a gap too narrow, by a few tenths of an eV or, in the widest, by over 2 eV, so levels may lie further from one edge or both than is given, and one just inside the true gap may be missed. The edges' error also passes into the formation energies of charged states, and of those with a shallow or localised carrier.", "Another form of this crystal is 1 meV per atom lower, so this one may be unstable to a distortion that this supercell can't hold.", "At one or more charges, the potentials at the distant atoms, on which the correction for the supercell's size is aligned, disagree among themselves. So that correction is unusually uncertain there, and the values that it's likeliest to spoil aren't given."]}, "run_times": {"this_property": ["Our DFT code, r²SCAN single point (12 atoms, 75 k-points): 6 s on 4 vCPUs (AMD EPYC).", "Our DFT code, HSE06 single point with band energies (12 atoms, 32 k-points, bands at 1 k-point): 21 s on 16 vCPUs (AMD EPYC).", "Our DFT code, r²SCAN single point with band energies (12 atoms, 128 k-points, bands at 4 k-points): 9 s on 4 vCPUs (AMD EPYC).", "Our DFT code, r²SCAN DFPT Γ-point phonons, permittivity and Born charges with their ground state (12 atoms, 75 k-points, further k-points of its own for the field's response): 24 s on 16 vCPUs (Intel Xeon).", "pydefect, finite-size charge corrections, 48 runs: 2 to 3 s each on 4 vCPUs, summing to 99 s.", "Our DFT code, r²SCAN single point, 8 runs (60 atoms, 1 k-point): from 24 s to 2.3 min (spin-polarised) on 4 vCPUs (Intel Xeon), summing to 10 min.", "Its runs, timed or not, include those on the perfect crystal, and any on an element, but not those behind its hull of competing phases."]}}